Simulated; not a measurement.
{"material": "amorphous Hf₅₁Zr₃₉Ti₁₀ oxide", "family": "amorphous high-κ oxides", "design": {"base": "Hf", "second": "Ti", "second_percent": 10, "third": "Zr", "third_percent": 39, "fourth": null, "fourth_percent": 0, "nitrogen": 0}, "nominal_atomic_percent": {"Hf": 17.0, "O": 66.67, "Ti": 3.33, "Zr": 13.0}, "method": "One cell of this glass, which learned potentials quenched from the melt and DFT then relaxed. One cell's values scatter about the glass's. Springs kept the hot anions from pairing. So fast a quench leaves more disorder than a real glass has, and the composition may really crystallise or unmix. VASP then calculated the cells in r²SCAN+rVV10 at one k-point, without spin. A cell counts as relaxed if no force is over 0.15 eV/Å. A learned potential proposes how the ions follow a strain or a field, and directions in which it slides are pinned. That can leave one cell's modulus a fifth too high. The moduli are Voigt's averages, an upper bound. Neighbours are counted within 1.32 times the cation's usual distance to its three nearest anions, and their means are over the cations. The mean bond length averages each kind of bond's median. The formation energy is from the elements' crystals and molecules, whose runs had their own cutoff and k-meshes, with no correction. The electrons' responses are plain r²SCAN's. The spectrum is of independent electrons on a finer mesh, with the empty bands raised by HSE06's shift. Tauc's line is fitted where α is 30,000 to 200,000 per cm, and no gap is given where it ends well below the cells' lowest transitions. The index is at 633 nm, from ε∞ in a finite field, with that spectrum's dispersion.", "check_against_measurements": {"summary": "Against measurements on dense films and bulk glasses of oxides and oxynitrides, this method's mean error, and its root-mean-square error in a change, were: density 1% low and 5% (45 cases); Young's modulus 18% low and 21% (29 cases); index 1% high and 3% (34 cases); dielectric constant κ 3% low and 37% (76 cases); Tauc gap 13% low and 23% (31 cases, and 1 with no value). Over amorphous materials of all sorts, they were 1% high and 2% for 50 bond lengths, and 1% high and 13% for 53 coordination numbers. No formation energy or thermal conductivity was compared.", "properties": {"density": {"bar": "met", "least_change_taken_as_resolved": "12%"}, "Young's modulus": {"bar": "missed, with an error in a change of 21% (23% among films), against a bar of 11% and 64% for predicting no change", "least_change_taken_as_resolved": "26%"}, "refractive index": {"bar": "missed, with an error in a change of 4.1% among films, against a bar of 3.5% and 19% for predicting no change", "least_change_taken_as_resolved": "7%"}, "dielectric constant κ": {"bar": "missed, with an error in a change of 37% (45% among films), against a bar of 15% and 90% for predicting no change", "least_change_taken_as_resolved": "57%"}, "Tauc gap": {"bar": "missed, with an error in a change of 23%, against a bar of 9% and 39% for predicting no change", "least_change_taken_as_resolved": "26%"}, "mean bond length": {"bar": "missed, with an error in a change of 2.7% among films, against a bar of 2% and 22% for predicting no change", "least_change_taken_as_resolved": "4%"}, "mean coordination number": {"bar": "missed, with an error in a change of 13% (15% among films), against a bar of 10% and 69% for predicting no change", "least_change_taken_as_resolved": "17%"}}}, "known_limit": "In the comparison with measurements, five of nine films with much La or Zr had a calculated κ of 1.6 to 1.8 times the measured one, though two of LaLuO₃ had a third too little. So a rise in κ that comes from adding either may not be real.", "atoms_in_the_cell": {"Hf": 17, "O": 68, "Ti": 4, "Zr": 13}, "density_g_per_cm3": 7.379, "youngs_modulus_gpa": 132.973, "mean_coordination": 6.471, "mean_bond_length_angstrom": 2.106, "formation_energy_ev_per_atom": -3.663, "static_dielectric_constant": 27.048, "refractive_index": 2.17, "tauc_gap_ev": 4.467, "bulk_modulus_gpa": 128.623, "shear_modulus_gpa": 50.077, "electronic_dielectric_constant": 4.55, "hse06_gap_between_levels_at_gamma_ev": 4.621, "failures": [], "structure_from_the_learned_potential": {"cubic_cell_side_angstrom": 10.755, "positions_angstrom": {"Hf": [[6.915, 3.348, 3.225], [1.894, 8.897, 2.363], [8.101, 2.161, 9.554], [3.308, 8.993, 9.791], [1.033, 0.613, 8.612], [3.326, 3.056, 4.634], [9.083, 0.746, 6.832], [3.698, 8.097, 5.515], [10.531, 0.436, 1.315], [7.248, 0.185, 1.497], [5.831, 3.076, 7.125], [10.41, 4.091, 7.505], [1.065, 6.196, 4.598], [4.884, 0.17, 3.772], [2.459, 5.663, 10.507], [8.809, 7.778, 6.725], [5.363, 4.158, 10.701]], "O": [[3.514, 9.677, 3.16], [4.618, 1.506, 5.41], [6.163, 1.416, 2.685], [4.909, 4.055, 3.597], [5.038, 7.047, 4.441], [2.008, 9.417, 5.452], [5.389, 10.174, 8.478], [2.167, 6.879, 6.231], [2.545, 4.81, 3.931], [0.502, 10.072, 3.407], [1.507, 2.012, 4.665], [5.956, 6.859, 2.14], [9.37, 4.156, 1.342], [3.906, 3.882, 6.444], [0.1, 10.231, 7.002], [8.653, 8.762, 4.673], [9.346, 3.559, 5.771], [6.397, 3.223, 9.252], [7.335, 6.854, 5.702], [6.59, 4.927, 7.282], [8.808, 1.408, 0.626], [0.139, 7.379, 3.033], [10.012, 0.888, 5.062], [2.332, 7.846, 0.598], [10.101, 7.846, 8.404], [2.13, 0.93, 6.85], [0.571, 1.578, 10.359], [10.629, 4.849, 3.649], [9.436, 3.68, 9.365], [2.626, 7.3, 3.659], [7.918, 5.232, 3.738], [6.78, 3.411, 5.33], [8.923, 10.438, 2.434], [4.936, 9.721, 5.542], [6.641, 0.821, 10.299], [1.115, 9.421, 9.325], [0.537, 5.826, 0.475], [10.617, 7.516, 5.821], [4.644, 1.785, 8.113], [7.514, 1.842, 7.476], [7.365, 7.804, 8.487], [8.971, 0.338, 8.956], [7.369, 9.275, 0.196], [2.982, 0.349, 9.207], [9.012, 6.83, 0.234], [10.54, 2.023, 7.633], [6.364, 9.644, 3.04], [4.277, 2.336, 0.192], [1.126, 4.656, 6.218], [4.385, 6.733, 6.988], [6.623, 3.885, 1.364], [4.0, 5.426, 1.045], [9.112, 5.64, 7.071], [4.884, 7.754, 9.818], [8.631, 2.38, 3.298], [8.34, 7.661, 2.417], [8.075, 9.738, 6.976], [4.412, 10.271, 0.28], [4.015, 5.041, 9.139], [1.281, 4.493, 8.866], [6.512, 5.741, 10.142], [3.526, 1.73, 3.002], [1.975, 7.016, 8.948], [10.612, 9.092, 1.043], [0.515, 2.192, 2.107], [2.066, 3.745, 0.59], [3.172, 9.023, 7.615], [1.852, 10.716, 1.236]], "Ti": [[7.864, 4.946, 5.763], [1.039, 0.257, 5.346], [9.678, 8.925, 3.238], [4.778, 0.875, 9.89]], "Zr": [[7.047, 7.318, 0.504], [2.77, 5.273, 7.427], [1.12, 8.363, 7.341], [10.328, 2.815, 4.073], [4.014, 0.179, 7.049], [7.281, 9.814, 8.917], [0.061, 3.624, 0.16], [2.569, 1.842, 1.289], [5.774, 6.545, 8.372], [0.031, 7.703, 10.331], [6.854, 7.786, 3.841], [4.187, 5.831, 3.021], [9.491, 5.86, 2.236]]}}, "structure_relaxed_by_dft": {"cubic_cell_side_angstrom": 10.736, "positions_angstrom": {"Hf": [[6.905, 3.348, 3.2], [1.889, 8.871, 2.361], [8.029, 2.181, 9.602], [3.343, 8.984, 9.774], [1.028, 0.625, 8.603], [3.353, 3.029, 4.616], [9.086, 0.831, 6.824], [3.7, 8.083, 5.479], [10.499, 0.445, 1.368], [7.216, 0.134, 1.511], [5.791, 3.025, 7.097], [10.361, 4.112, 7.505], [1.052, 6.193, 4.602], [4.913, 0.111, 3.787], [2.451, 5.662, 10.496], [8.782, 7.793, 6.701], [5.344, 4.165, 10.686]], "O": [[3.522, 9.606, 3.202], [4.628, 1.491, 5.425], [6.191, 1.379, 2.743], [4.89, 4.023, 3.547], [5.028, 7.008, 4.415], [2.021, 9.413, 5.443], [5.374, 10.156, 8.482], [2.171, 6.878, 6.212], [2.519, 4.771, 3.934], [0.494, 10.058, 3.41], [1.516, 2.029, 4.676], [5.971, 6.761, 2.103], [9.395, 4.168, 1.319], [3.892, 3.878, 6.429], [0.102, 10.248, 6.983], [8.598, 8.681, 4.656], [9.289, 3.501, 5.814], [6.308, 3.201, 9.222], [7.225, 6.865, 5.805], [6.566, 4.869, 7.281], [8.783, 1.381, 0.648], [0.215, 7.42, 3.015], [10.006, 0.911, 5.035], [2.352, 7.849, 0.581], [10.078, 7.891, 8.35], [2.128, 0.928, 6.847], [0.601, 1.574, 10.374], [10.523, 4.913, 3.672], [9.38, 3.662, 9.333], [2.625, 7.264, 3.652], [7.733, 5.287, 3.828], [6.76, 3.35, 5.316], [8.897, 10.41, 2.469], [4.952, 9.685, 5.56], [6.617, 0.809, 10.3], [1.126, 9.412, 9.299], [0.533, 5.879, 0.548], [10.604, 7.531, 5.785], [4.583, 1.777, 8.105], [7.455, 1.795, 7.524], [7.366, 7.833, 8.461], [9.0, 0.406, 8.95], [7.394, 9.261, 0.171], [2.975, 0.334, 9.201], [9.011, 6.858, 0.121], [10.579, 2.054, 7.615], [6.35, 9.538, 3.001], [4.249, 2.351, 0.208], [1.098, 4.683, 6.234], [4.373, 6.697, 6.968], [6.668, 3.735, 1.279], [3.989, 5.415, 1.033], [9.093, 5.661, 7.02], [4.912, 7.734, 9.798], [8.647, 2.438, 3.285], [8.388, 7.6, 2.369], [8.11, 9.774, 6.953], [4.403, 10.273, 0.297], [3.967, 5.026, 9.139], [1.221, 4.49, 8.909], [6.512, 5.718, 10.085], [3.537, 1.67, 3.013], [1.928, 6.993, 8.927], [10.591, 9.088, 1.036], [0.527, 2.193, 2.139], [2.051, 3.764, 0.612], [3.174, 8.985, 7.605], [1.844, 10.691, 1.271]], "Ti": [[7.799, 4.924, 5.759], [1.035, 0.273, 5.334], [9.656, 8.902, 3.24], [4.759, 0.913, 9.873]], "Zr": [[7.028, 7.304, 0.467], [2.765, 5.274, 7.418], [1.125, 8.37, 7.3], [10.333, 2.863, 4.075], [3.998, 0.155, 7.048], [7.295, 9.852, 8.881], [0.079, 3.598, 0.104], [2.562, 1.833, 1.311], [5.817, 6.544, 8.303], [0.057, 7.755, 10.254], [6.891, 7.604, 3.836], [4.153, 5.816, 3.011], [9.662, 5.937, 2.031]]}}, "run_times": ["melt and quench on the learned potential PET-MAD-S 1.6 (with VASP's single points, to correct its pressure), 6 runs (99 to 102 atoms): 6,992 to 10,559 s each on 4 vCPUs (AMD EPYC).", "r²SCAN+rVV10 relaxation in VASP, 6 runs (99 to 102 atoms): 496 to 1,968 s each on 16 vCPUs (AMD EPYC, Intel Xeon).", "r²SCAN response to a field in VASP, 4 runs (99 to 102 atoms): 1,335 to 2,331 s each on 16 vCPUs (AMD EPYC).", "r²SCAN+rVV10 force constants in VASP, 4 runs (99 to 102 atoms): 748 to 1,079 s each on 16 vCPUs (AMD EPYC, Intel Xeon).", "r²SCAN+rVV10 elastic constants in VASP, 6 runs (99 to 102 atoms): 990 to 3,731 s each on 16 vCPUs (AMD EPYC).", "HSE06 levels in VASP, 4 runs (99 to 102 atoms): 290 to 341 s each on 16 vCPUs (AMD EPYC, Intel Xeon).", "r²SCAN optical spectrum in VASP, 4 runs (99 to 102 atoms): 870 to 1,063 s each on 16 vCPUs (AMD EPYC)."]}